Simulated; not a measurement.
{"formula": "Ni3P", "space_group": "Cmcm", "property": "Raman spectrum", "method": {"name": "harmonic modes at Γ, from force constants by perturbation theory in r²SCAN", "program": "The DFT code, with our own scripts for the modes and their symmetries", "known_error": "In our tests on 8 metals, half of 23 measured Raman lines were met within 2.1%, but three were 13 to 15% off."}, "notes": ["Only a few kinds of bond are examined in naming a mode's motion, so it may also stretch others.", "The lines' areas aren't calculated.", "The k-points can move a metal's low modes far: in our tests a denser mesh raised one by half in one metal, and made a large imaginary one real in another."], "caution": "Some of these results are doubtful; see the notes after them.", "values": {"lines_allowed_by_symmetry": 12, "strongest_line_cm-1": null, "strongest_line_percent_of_area": null, "strongest_line_efficiency_1e-9_per_cm_per_sr": null, "total_efficiency_1e-9_per_cm_per_sr": null, "lines": [{"frequency_cm-1": 137, "symmetry": "B3g", "kinetic_energy_and_motion": "Ni 100%"}, {"frequency_cm-1": 148, "symmetry": "Ag", "kinetic_energy_and_motion": "Ni 69%, P 31%"}, {"frequency_cm-1": 149, "symmetry": "B1g", "kinetic_energy_and_motion": "Ni 88%"}, {"frequency_cm-1": 206, "symmetry": "B3g", "kinetic_energy_and_motion": "Ni 100%"}, {"frequency_cm-1": 231, "symmetry": "B1g", "kinetic_energy_and_motion": "Ni 92%"}, {"frequency_cm-1": 232, "symmetry": "Ag", "kinetic_energy_and_motion": "Ni 83%, P 17%"}, {"frequency_cm-1": 244, "symmetry": "B2g", "kinetic_energy_and_motion": "Ni 100%"}, {"frequency_cm-1": 276, "symmetry": "B3g", "kinetic_energy_and_motion": "Ni 93%"}, {"frequency_cm-1": 299, "symmetry": "Ag", "kinetic_energy_and_motion": "Ni 95%"}, {"frequency_cm-1": 344, "symmetry": "Ag", "kinetic_energy_and_motion": "Ni 53%, P 47%; stretches Ni–P"}, {"frequency_cm-1": 398, "symmetry": "B1g", "kinetic_energy_and_motion": "P 80%, Ni 20%; stretches Ni–P"}, {"frequency_cm-1": 435, "symmetry": "B3g", "kinetic_energy_and_motion": "P 93%; stretches Ni–P"}], "optical_modes_by_where_symmetry_allows_them": {"Raman": "4Ag + 3B1g + B2g + 4B3g", "infrared": "3B1u + 3B2u + 2B3u", "neither Raman nor infrared": "Au"}}, "structure": {"cell": {"a": 3.353, "b": 7.785, "c": 6.58}, "sites": [["Ni", "4c", 0, 0.0567, 0.25], ["Ni", "8f", 0, 0.3563, 0.0588], ["P", "4c", 0, 0.7593, 0.25]], "relaxed_in": "r²SCAN", "starting_structure": "a calculated one from the Alexandria database"}, "ground_state": {"method": "r²SCAN", "program": "dft", "energy_above_hull_meV_per_atom": 7, "magnetic_order": "none"}, "notes_on_the_results": {"notes": ["In r²SCAN the crystal has no gap, so any laser would be in resonance.", "A separate calculation of its harmonic spectrum, by frozen waves, found no imaginary mode at its own wavevectors.", "The remaining notes are on the crystal's structure and ground state.", "The crystal lies 7 meV per atom above another structure of this formula, a measured one (COD 9011823) in space group I-4."]}, "run_times": {"this_property": ["r²SCAN DFPT Γ-point phonons with their ground state (8 atoms, 1,024 k-points): 13 min on 16 vCPUs (AMD EPYC)."]}}